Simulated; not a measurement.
{"formula": "Dy5Si3C", "space_group": "P6_3/mcm", "property": "plasma frequency and Fermi velocity", "method": {"name": "r²SCAN", "program": "Our DFT code and BoltzTraP2 26.3.1", "known_error": "In our tests on 28 metals, its plasma frequencies missed the measured ones by 13% in the median and were mostly too high, most of all in the magnets Fe and FeSn, at 1.7 and 2.6 times the measured."}, "notes": ["BoltzTraP2 interpolated the bands from 780 irreducible k-points. The sums over the Fermi surface are at 300 K, without spin–orbit coupling. The plasma frequency is Drude's, unscreened. All electrons are taken to have one mean free path λ, which isn't calculated. Correlations that make electrons heavier are left out.", "The remaining notes are on the crystal's structure and ground state.", "Dy is calculated as trivalent, with its 4f electrons held in the core, so their moment and levels are left out. Its PAW file is pslibrary's, regenerated with an added f projector that was set by agreement with VASP."], "structure": {"cell": {"a": 8.423, "c": 6.446}, "sites": [["Dy", "4d", "1/3", "2/3", 0], ["Dy", "6g", 0.2217, 0, 0.25], ["Si", "6g", 0.5891, 0, 0.25], ["C", "2b", 0, 0, 0]], "relaxed_in": "r²SCAN", "starting_structure": "a calculated one from the Materials Project"}, "values": {"plasma_frequency_eV": 1.99, "rms_fermi_velocity_1e5_m_per_s": 2.1, "resistivity_times_mean_free_path_1e-16_ohm_m2": 29.4, "lowest_plasma_frequency_eV": 1.19, "highest_plasma_frequency_eV": 3.0, "resistivity_times_mean_free_path_along_best_axis_1e-16_ohm_m2": 14.6, "resistivity_times_mean_free_path_along_worst_axis_1e-16_ohm_m2": 59.7}, "ground_state": {"method": "r²SCAN", "program": "our DFT code", "energy_above_hull_meV_per_atom": 45, "magnetic_order_without_4f_moments": "none"}, "notes_on_the_results": {"notes": ["The plasma frequency is 1.19 eV in the ab plane and 3.00 along c, with a root mean square of 1.99. On their own k-mesh, these sums have 0.75 states per eV and atom at the Fermi level.", "The resistivity times λ is 59.7 × 10⁻¹⁶ Ω m² in the ab plane and 14.6 along c, with a harmonic mean of 29.4."]}, "run_times": {"this_property": ["Our DFT code, r²SCAN single point with band energies, 9 runs (18 atoms, 150 k-points): from 9 s (bands at 28 k-points) to 53 s (bands at 780 k-points) on 16 vCPUs (AMD EPYC), summing to 4.1 min.", "BoltzTraP2, band interpolation and Boltzmann transport, 5 runs (18 atoms): from 3 s (8 bands, 28 irreducible k-points) to 11 s (9 bands, 780 irreducible k-points) on 4 vCPUs, summing to 26 s.", "Together these used 67 vCPU-minutes."]}}